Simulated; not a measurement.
{"formula": "Li8Ta2O9", "space_group": "P-1", "property": "point defect", "of": {"defect": "Mg on Li's site", "site": ["Li", "2i", 0.287, 0.6269, 0.0493]}, "method": {"name": "r²SCAN supercell at one k-point, searched from several starting structures in PBEsol, corrected for its size, and set against HSE06's band edges", "program": "VASP 6.6.1, with our DFT code for the band edges and the permittivity, and pydefect 0.10.1 for the correction", "known_error": "Twenty donors' levels were 0.15 eV from measured ones on average, but the seven deeper than 0.1 eV were 0.4 off and the worst 1.4; formation energies were 0.5 eV off for Schottky and Frenkel pairs, nearly all in halides, and a like calculation of neutral oxygen vacancies was 0.8 eV off."}, "notes": ["Only the nearest neighbours are listed, so longer bonds may be left out. In such a compound of Ta, HSE06's gap may be too wide as well as too narrow, and the levels' depths err with it. The edges' error also passes into the formation energies of charged states, and of those with a shallow or localised carrier.", "The remaining notes are on the crystal's structure and ground state.", "In a wide-gap oxide of Ti, V, Nb, Ta, Mo or W, the gap in r²SCAN is typically 0 to 15% below the measured edge of absorption, by our tests."], "caution": "Some of these results are doubtful; see the notes after them.", "structure": {"cell": {"a": 5.846, "b": 8.753, "c": 15.172, "alpha": 87.21, "beta": 79.21, "gamma": 70.63}, "sites": [["Li", "2i", 0.0259, 0.1259, 0.0415], ["Li", "2i", 0.0695, 0.6217, 0.4637], ["Li", "2i", 0.0909, 0.878, 0.7354], ["Li", "2i", 0.0976, 0.4095, 0.1404], ["Li", "2i", 0.1726, 0.6242, 0.237], ["Li", "2i", 0.1753, 0.8704, 0.5369], ["Li", "2i", 0.2061, 0.3729, 0.9603], ["Li", "2i", 0.242, 0.9095, 0.3479], ["Li", "2i", 0.287, 0.6269, 0.0493], ["Li", "2i", 0.2897, 0.3757, 0.764], ["Li", "2i", 0.3292, 0.1295, 0.4459], ["Li", "2i", 0.3716, 0.8388, 0.1587], ["Li", "2i", 0.4188, 0.379, 0.5219], ["Li", "2i", 0.4405, 0.877, 0.9794], ["Li", "2i", 0.4481, 0.1237, 0.2623], ["Li", "2i", 0.4727, 0.6602, 0.6468], ["Ta", "2i", 0.0077, 0.375, 0.3487], ["Ta", "2i", 0.1403, 0.1231, 0.8558], ["Ta", "2i", 0.2427, 0.129, 0.6391], ["Ta", "2i", 0.391, 0.6254, 0.8543], ["O", "2i", 0.0223, 0.355, 0.857], ["O", "2i", 0.0361, 0.1384, 0.5549], ["O", "2i", 0.0408, 0.874, 0.2524], ["O", "2i", 0.1021, 0.3766, 0.6591], ["O", "2i", 0.1005, 0.6351, 0.9401], ["O", "2i", 0.1304, 0.1434, 0.3433], ["O", "2i", 0.1459, 0.8889, 0.0632], ["O", "2i", 0.194, 0.6238, 0.7496], ["O", "2i", 0.205, 0.3852, 0.4359], ["O", "2i", 0.2641, 0.8733, 0.8414], ["O", "2i", 0.277, 0.6128, 0.5605], ["O", "2i", 0.3088, 0.3724, 0.247], ["O", "2i", 0.3413, 0.1117, 0.9426], ["O", "2i", 0.3591, 0.8968, 0.6425], ["O", "2i", 0.4217, 0.1255, 0.7501], ["O", "2i", 0.4231, 0.3627, 0.0569], ["O", "2i", 0.4753, 0.8556, 0.441], ["O", "2i", 0.4886, 0.6056, 0.1559]], "relaxed_in": "r²SCAN", "starting_structure": "a guess, made by putting other elements into another crystal's structure, and relaxing or resizing it with learned potentials"}, "values": {"host_band_gap_eV": 5.57, "stable_charges": [1, 0], "further_charges_may_be_stable": true, "transition_levels": [{"charges": "+1/0", "above_valence_band_eV": 4.77, "below_conduction_band_eV": 0.79, "kind": "electron localised at the defect"}], "formation_energy_with_fermi_level_at_valence_band_top_eV": {"+1": -3.98, "0": 0.79}, "formation_energy_with_fermi_level_in_mid_gap_eV": -1.2, "growth_for_these_energies": {"favours_the_defect": "most", "chemical_potentials_from_elements_at_0_K_eV": {"Mg": -1.08, "Li": -0.73}, "in_equilibrium_with": ["elemental Ta", "solid Li₃TaO₄ from the Materials Project", "solid MgO from the Materials Project"]}, "unpaired_electrons": {"+1": 0, "0": 1}, "capture_of_a_carrier": {"charge_before": 0, "captures": "hole", "zero_phonon_line_eV": 4.77, "relaxation_energy_eV": 0.98, "mean_phonon_energy_meV": 90, "huang_rhys_factor": 10.9, "classical_barrier_to_nonradiative_capture_eV": 3.67, "emission_peak_if_radiative_eV": 3.79, "emission_width_at_300_K_eV": 0.72}}, "ground_state": {"method": "r²SCAN", "program": "our DFT code", "energy_above_hull_meV_per_atom": 0, "magnetic_order": "none"}, "notes_on_the_results": {"notes": ["Charges from +1 to −1 were calculated, in a supercell of 152 atoms whose images lie 8.8 Å apart. There, at one mean-value k-point, away from Γ, VASP relaxed twelve defect structures with PBEsol, and then, with r²SCAN, the best at each charge that the defect held. A relaxation stops, often at its first step in the second functional, once it is predicted to gain under 4 meV more in the first or 8 meV in the second, and that gain is counted. One that runs out of steps may have up to 50 meV left. The size correction (after Kumagai and Oba) uses a static permittivity of 15.5 to 18.0 by axis. Of three sites it is on the one that is lowest at a charge of +1, by 0.21 and 0.54 eV in PBEsol. Its other charges were started only there, and on another site its levels may differ. Of the 16 sites that Li has, only three were calculated.", "Aligned by the mean electrostatic potential, HSE06's valence-band top lies 0.77 eV below r²SCAN's, and its conduction-band bottom 0.31 eV above r²SCAN's, whose gap is 4.49 eV with the supercell's settings. These values leave out spin–orbit coupling, which narrows the ground state's gap by 0.03 eV. Unless it is said below, a deep level stays put while those edges move, so its depth changes by that edge's shift.", "At the level (+1/0) the electron is localised on a single Ta (one with 6 O neighbours). Its energy is taken from the orbital that it fills, in the distorted cell with that orbital empty, since r²SCAN would spread it out, and moves with the conduction-band bottom from r²SCAN to HSE06. It isn't known whether the defect can turn negative, since no starting structure put a second electron into the first one's distortion.", "At a charge of +1, it has 6 O at 2.05 to 2.12 Å, where Li had 6 O at 2.05 to 2.19 Å. At a charge of 0 the defect has the localised electron. 69% of its orbital is on one Ta, with 7% on another Ta nearby. The first Ta's 6 bonds to O, of 1.91 to 2.10 Å, lengthen by between 0.00 and 0.08 Å.", "At a charge of 0 the defect can capture a hole from the valence-band top, which frees 4.77 eV. The atoms then move, by 1.2 amu^½ Å in mass-weighted distance, and give 0.98 eV to phonons, so the emission peaks at 3.79 eV. Of that relaxation, 0.35 eV is the correction for the cell's size, mostly for the ions' polarisation beyond it. The motion and its forces are only those within the cell. By the forces that set off that motion, the phonons' mean energy is 90 meV, and so the Huang–Rhys factor is 11. That makes the band 0.70 eV wide at half its height in the cold, and 0.72 eV at 300 K. The two states' parabolas cross 3.7 eV up, which is the classical barrier to capture without light. Any error in HSE06's gap passes into these energies. Stiff modes rule the phonons' mean energy, so the Huang–Rhys factor is a lower bound. The hole is taken from its band's edge, though by this method it first traps itself in this crystal, by 0.93 eV, which would lower the zero-phonon line by as much. In our tests in GaN, this method's emission peaks were 0.15 to 0.9 eV too low.", "At a charge of −1 the extra electrons spread widely from each of the search's usual starting structures that settled in PBEsol, whose conduction band lies too low. So four distorted starting structures were relaxed again at a k-point where that band lies 0.15 eV higher. None gave a settled structure with those electrons localised in the gap. A DX centre isn't ruled out.", "By this method an electron also traps itself in the perfect crystal, by 0.37 eV, so no more than the rest of its depth binds it to the defect.", "O₂ is taken as no richer than at 1000 K and 1 bar, and all else is at 0 K. With the Fermi level less than 3.98 eV above the valence-band top its energy is below zero, so it would form until it had pushed the Fermi level back."]}, "run_times": {"this_property": ["Our DFT code, r²SCAN single point (76 atoms, 16 k-points): 16 s on 16 vCPUs (AMD EPYC).", "Our DFT code, HSE06 single point with band energies (76 atoms, 12 k-points, bands at 6 k-points): 6.6 min on 32 vCPUs (AMD EPYC).", "Our DFT code, r²SCAN single point with band energies (76 atoms, 30 k-points, bands at 4 k-points): 20 s on 16 vCPUs (AMD EPYC).", "Our DFT code, r²SCAN DFPT Γ-point phonons, permittivity and Born charges with their ground state (76 atoms, 16 k-points, further k-points of its own for the field's response): 7.3 min on 16 vCPUs (AMD EPYC).", "pydefect, finite-size charge corrections, 19 runs: 3 to 11 s each on 4 vCPUs (AMD EPYC), summing to 84 s.", "Its runs, timed or not, include those on the perfect crystal, and any on an element, but not those behind its hull of competing phases."]}}